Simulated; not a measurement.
{"material": "amorphous SiO₂/largely crystalline HfO₂ with an oxide layer of Ba, at 10.9×10¹⁴ cations/cm²", "family": "thinner and thicker dipole layers between amorphous silica and largely crystalline hafnia", "design": {"dopant": "Ba", "codopant": null, "share": 50, "cations": 12}, "added_cations_1e14_per_cm2": {"Ba": 10.88}, "method": "Learned potentials made this structure. NEP89 quenched the two films, and PET-MAD relaxed them, and then, with every mass set to 25 u, melted the middle of the stack at 5000 K, held it at 3200 K for 4.5 ps, cooled it to 1400 K in 9 ps and then to 100 K, and relaxed it. r²SCAN at 500 eV (PAW, Γ point, dipole correction) then relaxed it for up to 12 steps, towards 0.12 eV/Å. Atoms tagged 0 stayed where the potentials put them, and those tagged 2 moved as one body. The undoped stacks' and crystalline oxides' values were calculated beforehand in the DFT code, with the same PAW files. A threshold shift is the vacuum step of a blank, which is the same stack with a layer of HfO₂, less this stack's. The blank's layer has as many cations as this one. What HSE06 adds to the blank is taken from a blank with eight. No cell was tested for whether bonds still join the silica to the hafnia.", "check_against_measurements": "At this dose the method failed its check. With La, Al and Y, mean shifts from the blank were 0.37 V off, where predicting no shift gives 0.29, though the three came out in the measured order. From the stack with no layer, which wasn't the check's zero, they were 0.20 V off. The measured values were interpolated or scaled from other doses, and the other elements and quantities are unchecked at this one. No measured shift was compared for Ba.", "limits": "There is no silicon channel, gate metal or fixed charge, and the layer was put at the interface by hand. The potentials have no explicit long-range electrostatics. PET-MAD's energies favour large dipoles more than r²SCAN's do, so it probably exaggerates differences between layers. The slab's free faces can set its gap. The melt's height is fixed by an assumed volume for each oxide, which the added thickness mostly repeats.", "note": "This is one small glass. Its step scatters from glass to glass by 0.6 to 1.2 V, depending on the layer, so only the mean of many is a prediction. A state's shares are as the DFT code divides it among the atoms, and another division would give other shares.", "zero_of_the_shifts": "The blank only adds HfO₂ to HfO₂, which should shift nothing, yet its vacuum step lies 0.41 ± 0.05 V from that of the stack with no layer, for an unknown cause. So the zero of these shifts is unsure by about that much, and those from the blank were mostly more negative than the measured ones.", "threshold_shift_of_all_cells_V": {"mean": -1.905, "standard_error": 0.092, "cells": 128, "mean_from_the_stack_with_no_layer": -1.495}, "r2SCAN": {"vacuum_step_hafnia_less_silica_eV": 0.957, "slab_gap_eV": 2.627, "highest_filled_state_shares": {"O": 0.91, "Si": 0.0, "Hf": 0.01, "Ba": 0.09}, "lowest_empty_state_shares": {"O": 0.66, "Si": 0.21, "Hf": 0.0, "Ba": 0.13}, "threshold_shift_V": -3.748, "largest_force_left_eV_per_angstrom": 0.084, "dopants": {"Ba": {"effective_coordination_number": 4.71, "oxygen_bond_angstrom": 2.635, "share_of_its_oxygens_on_Si": 0.4, "share_of_its_oxygens_on_Hf": 0.43}}, "Si_O_Si_bridges": 45, "oxygens_on_one_Si": 6, "O_O_bonds": 0}, "structure_from_the_learned_potentials": {"cell_angstrom": [10.5, 10.5, 31.0], "elements": "O O O O O O Si O O O O Si O Si O O O O O O Si Si O O O Si O O Si Si O O Si O O O Si Si O O O Si O Si O Si O O O O O Si Si Si O O Si Si O Si O Si O Si O O O Si O O O Si O Hf Hf O O Hf O Hf Hf O O Hf O O Hf O O O O O Hf Hf Hf O O O O O O Hf O Hf O O O Hf O Hf O Hf Hf Hf O O Hf O O O O O O Hf O O O O O O O O Hf O O O Hf Hf O O Hf Hf O O Ba Ba O O Ba Ba O O O Ba O O Ba O O Ba Ba O O Ba O Ba Ba Ba", "tags": "011100101001001010101011100101000010110010110100011001110010010011011101122211221122222221111111222122221222111221111121211112221121122121222111111111111111111111111111", "positions_angstrom": [[5.513, 0.102, 5.388], [9.632, 1.114, 9.919], [0.348, 6.269, 12.434], [6.787, 6.644, 9.595], [1.048, 9.253, 6.152], [4.401, 6.578, 8.276], [4.288, 3.62, 9.505], [0.268, 1.223, 5.347], [4.77, 0.627, 12.294], [9.171, 1.807, 7.333], [7.974, 6.078, 5.219], [4.665, 2.269, 12.131], [6.774, 4.021, 6.197], [9.333, 6.546, 7.96], [9.276, 10.29, 12.153], [2.059, 8.61, 8.465], [0.961, 10.05, 10.323], [5.366, 3.629, 8.279], [9.34, 6.716, 9.561], [2.837, 3.448, 8.838], [5.459, 7.418, 9.123], [8.251, 4.642, 5.997], [4.701, 4.838, 10.481], [8.207, 4.874, 11.097], [6.036, 2.893, 12.577], [6.03, 10.327, 8.402], [4.247, 4.987, 6.234], [6.147, 0.117, 9.994], [10.263, 1.562, 8.485], [2.165, 9.05, 10.011], [8.074, 7.434, 7.406], [4.642, 2.486, 5.98], [9.298, 1.867, 5.713], [9.106, 3.44, 5.275], [0.969, 1.163, 12.26], [2.879, 0.58, 5.887], [5.022, 10.061, 11.1], [1.515, 6.3, 11.39], [4.71, 0.629, 7.861], [7.489, 8.835, 5.292], [3.29, 2.577, 12.948], [4.408, 0.924, 6.271], [1.865, 7.832, 10.984], [1.637, 2.604, 12.675], [7.22, 0.104, 7.348], [4.426, 6.127, 11.439], [5.75, 8.758, 8.165], [9.016, 5.047, 7.387], [2.831, 7.26, 6.331], [1.558, 3.344, 11.222], [3.606, 9.787, 10.366], [1.318, 0.357, 6.267], [1.547, 7.996, 7.058], [1.461, 3.85, 9.702], [2.977, 5.878, 12.073], [1.368, 5.457, 9.94], [7.268, 7.373, 5.972], [4.265, 6.544, 6.654], [5.793, 8.956, 11.965], [5.257, 3.793, 6.666], [1.049, 0.831, 7.804], [6.562, 7.709, 12.696], [5.643, 7.14, 6.012], [7.098, 10.354, 5.737], [4.539, 2.35, 10.477], [4.538, 7.439, 10.469], [0.276, 7.023, 7.34], [10.428, 0.369, 11.26], [5.557, 6.397, 12.573], [0.275, 3.102, 8.895], [8.124, 0.929, 5.075], [8.099, 6.357, 10.569], [2.235, 1.935, 21.749], [0.432, 1.879, 25.494], [0.433, 7.134, 25.493], [5.685, 3.032, 25.916], [0.118, 7.551, 20.913], [5.627, 3.237, 20.09], [9.186, 8.284, 25.917], [9.183, 9.719, 24.389], [0.424, 0.93, 21.767], [9.18, 10.023, 22.244], [2.177, 8.282, 25.919], [7.432, 7.136, 25.498], [7.432, 0.63, 23.908], [3.932, 0.63, 23.906], [2.183, 4.468, 24.396], [5.683, 8.284, 25.925], [9.183, 5.842, 25.866], [5.69, 4.615, 22.277], [3.941, 1.829, 19.872], [2.452, 7.0, 21.544], [5.908, 8.751, 20.483], [1.964, 8.688, 20.56], [7.482, 0.937, 21.782], [7.272, 4.79, 20.074], [7.436, 3.356, 24.101], [3.932, 5.881, 23.911], [0.436, 5.873, 23.913], [0.352, 2.179, 20.073], [0.434, 3.347, 24.104], [3.932, 7.132, 25.497], [5.68, 0.592, 25.863], [2.181, 9.717, 24.388], [3.883, 4.47, 20.177], [0.432, 8.597, 24.094], [2.185, 5.84, 25.867], [5.684, 4.473, 24.392], [5.749, 8.723, 18.551], [3.921, 0.768, 21.733], [3.913, 9.596, 20.506], [5.682, 9.72, 24.393], [9.186, 4.47, 24.395], [7.245, 5.886, 21.71], [5.361, 6.954, 21.253], [9.179, 4.988, 22.057], [2.187, 3.149, 19.898], [5.792, 9.947, 22.248], [2.18, 3.029, 25.924], [9.2, 8.157, 18.53], [3.933, 3.355, 24.107], [9.223, 3.491, 18.309], [7.513, 2.253, 20.141], [3.919, 5.652, 21.793], [7.731, 7.692, 21.068], [9.181, 0.589, 25.861], [3.933, 8.604, 24.108], [0.432, 0.623, 23.909], [5.63, 1.936, 21.784], [9.207, 2.101, 21.992], [7.431, 5.882, 23.913], [7.504, 10.153, 20.158], [9.202, 8.903, 20.308], [9.183, 3.032, 25.921], [5.681, 5.842, 25.866], [2.154, 8.301, 18.669], [7.433, 1.886, 25.49], [0.624, 5.842, 21.784], [7.432, 8.604, 24.107], [2.181, 0.587, 25.86], [3.932, 1.882, 25.492], [9.239, 3.449, 20.267], [2.103, 9.958, 22.289], [0.618, 4.75, 20.12], [7.443, 2.816, 10.214], [9.83, 8.41, 13.963], [6.907, 8.139, 14.165], [2.169, 3.123, 17.969], [0.274, 1.876, 16.347], [7.596, 4.84, 17.177], [0.909, 3.212, 13.933], [8.206, 3.028, 15.512], [9.336, 6.484, 15.753], [9.248, 4.736, 13.823], [9.07, 10.338, 15.755], [5.621, 0.513, 15.9], [7.539, 1.044, 14.121], [2.176, 4.602, 22.326], [5.735, 3.134, 18.126], [0.474, 6.483, 17.89], [7.568, 8.471, 16.672], [0.438, 10.072, 20.221], [2.586, 0.757, 15.84], [4.001, 9.85, 14.584], [7.936, 7.377, 11.847], [7.526, 1.28, 17.7], [3.735, 10.294, 18.032], [3.955, 2.834, 16.153]]}, "structure_after_r2SCAN": {"cell_angstrom": [10.5, 10.5, 31.0], "elements": "O O O O O O Si O O O O Si O Si O O O O O O Si Si O O O Si O O Si Si O O Si O O O Si Si O O O Si O Si O Si O O O O O Si Si Si O O Si Si O Si O Si O Si O O O Si O O O Si O Hf Hf O O Hf O Hf Hf O O Hf O O Hf O O O O O Hf Hf Hf O O O O O O Hf O Hf O O O Hf O Hf O Hf Hf Hf O O Hf O O O O O O Hf O O O O O O O O Hf O O O Hf Hf O O Hf Hf O O Ba Ba O O Ba Ba O O O Ba O O Ba O O Ba Ba O O Ba O Ba Ba Ba", "tags": "011100101001001010101011100101000010110010110100011001110010010011011101122211221122222221111111222122221222111221111121211112221121122121222111111111111111111111111111", "positions_angstrom": [[5.513, 0.102, 5.388], [9.634, 1.083, 9.904], [0.344, 6.165, 12.405], [6.791, 6.625, 9.562], [1.048, 9.253, 6.152], [4.401, 6.578, 8.276], [4.29, 3.592, 9.51], [0.268, 1.223, 5.347], [4.736, 0.556, 12.281], [9.171, 1.807, 7.333], [7.974, 6.078, 5.219], [4.661, 2.198, 12.133], [6.774, 4.021, 6.197], [9.333, 6.546, 7.96], [9.287, 10.227, 12.137], [2.059, 8.61, 8.465], [0.916, 9.972, 10.275], [5.366, 3.629, 8.279], [9.353, 6.705, 9.55], [2.837, 3.448, 8.838], [5.461, 7.409, 9.128], [8.251, 4.642, 5.997], [4.711, 4.808, 10.479], [8.2, 4.831, 11.03], [6.05, 2.79, 12.569], [6.03, 10.327, 8.402], [4.247, 4.987, 6.234], [6.141, 0.127, 9.983], [10.263, 1.562, 8.485], [2.157, 9.01, 10.02], [8.074, 7.434, 7.406], [4.642, 2.486, 5.98], [9.298, 1.867, 5.713], [9.106, 3.44, 5.275], [1.017, 1.108, 12.159], [2.879, 0.58, 5.887], [5.014, 10.028, 11.075], [1.528, 6.257, 11.392], [4.71, 0.629, 7.861], [7.489, 8.835, 5.292], [3.294, 2.541, 12.923], [4.408, 0.924, 6.271], [1.879, 7.802, 11.012], [1.649, 2.535, 12.658], [7.22, 0.104, 7.348], [4.437, 6.094, 11.432], [5.75, 8.758, 8.165], [9.016, 5.047, 7.387], [2.831, 7.26, 6.331], [1.544, 3.346, 11.235], [3.598, 9.756, 10.338], [1.318, 0.357, 6.267], [1.547, 7.996, 7.058], [1.466, 3.838, 9.712], [2.996, 5.864, 12.091], [1.406, 5.448, 9.922], [7.268, 7.373, 5.972], [4.265, 6.544, 6.654], [5.847, 8.921, 11.868], [5.257, 3.793, 6.666], [1.049, 0.831, 7.804], [6.606, 7.683, 12.626], [5.643, 7.14, 6.012], [7.098, 10.354, 5.737], [4.536, 2.316, 10.473], [4.527, 7.408, 10.463], [0.276, 7.023, 7.34], [10.427, 0.31, 11.236], [5.589, 6.376, 12.54], [0.279, 3.095, 8.893], [8.124, 0.929, 5.075], [8.104, 6.319, 10.533], [2.272, 1.301, 21.613], [0.468, 1.238, 25.338], [0.468, 6.493, 25.336], [5.721, 2.391, 25.76], [0.146, 6.914, 20.69], [5.645, 2.654, 20.038], [9.222, 7.643, 25.761], [9.219, 9.078, 24.232], [0.453, 0.304, 21.632], [9.214, 9.387, 22.088], [2.213, 7.641, 25.762], [7.468, 6.494, 25.341], [7.468, -0.011, 23.752], [3.967, -0.011, 23.75], [2.218, 3.827, 24.239], [5.719, 7.642, 25.769], [9.219, 5.2, 25.71], [5.719, 3.993, 22.093], [4.006, 1.233, 19.768], [2.465, 6.396, 21.418], [5.918, 8.148, 20.31], [1.99, 8.073, 20.416], [7.504, 0.314, 21.65], [7.33, 4.208, 19.936], [7.472, 2.715, 23.945], [3.968, 5.24, 23.754], [0.471, 5.232, 23.757], [0.374, 1.585, 19.976], [0.47, 2.706, 23.947], [3.968, 6.491, 25.341], [5.715, -0.049, 25.706], [2.217, 9.076, 24.231], [3.903, 3.884, 20.039], [0.468, 7.956, 23.938], [2.221, 5.198, 25.711], [5.72, 3.831, 24.235], [5.714, 8.193, 18.376], [3.959, 0.131, 21.595], [3.93, 8.982, 20.344], [5.718, 9.079, 24.237], [9.222, 3.829, 24.238], [7.275, 5.294, 21.566], [5.392, 6.339, 21.06], [9.214, 4.365, 21.897], [2.212, 2.556, 19.84], [5.818, 9.307, 22.08], [2.216, 2.388, 25.768], [9.217, 7.63, 18.368], [3.969, 2.714, 23.95], [9.219, 2.88, 18.201], [7.523, 1.67, 20.056], [3.947, 5.065, 21.648], [7.754, 7.085, 20.892], [9.217, -0.052, 25.705], [3.969, 7.962, 23.952], [0.468, -0.018, 23.753], [5.658, 1.314, 21.696], [9.23, 1.473, 21.873], [7.467, 5.241, 23.757], [7.528, 9.558, 19.996], [9.228, 8.304, 20.179], [9.219, 2.39, 25.764], [5.716, 5.2, 25.709], [2.178, 7.683, 18.517], [7.469, 1.245, 25.334], [0.66, 5.234, 21.632], [7.467, 7.963, 23.95], [2.217, -0.054, 25.703], [3.967, 1.241, 25.335], [9.263, 2.84, 20.174], [2.134, 9.324, 22.136], [0.66, 4.151, 19.963], [7.436, 2.725, 10.326], [9.892, 8.251, 14.01], [6.946, 8.132, 14.078], [2.198, 2.45, 17.906], [0.222, 1.515, 16.264], [7.568, 4.31, 17.175], [0.914, 3.081, 13.933], [8.239, 2.689, 15.358], [9.28, 6.156, 15.595], [9.199, 4.485, 13.766], [9.006, 9.975, 15.7], [5.505, 0.153, 15.81], [7.464, 0.712, 14.103], [2.208, 3.973, 22.148], [5.779, 2.612, 18.049], [0.452, 5.951, 17.813], [7.553, 7.953, 16.597], [0.475, 9.462, 20.076], [2.484, 0.23, 15.612], [3.98, 9.426, 14.431], [7.97, 7.35, 11.786], [7.477, 0.695, 17.662], [3.636, 9.767, 17.893], [3.982, 2.31, 16.139]]}, "run_times": ["melt and quench of 2 cells with the learned potential PET-MAD, 64 runs (168 atoms): 2,013 to 5,289 s each on 4 vCPUs (AMD EPYC, Intel Xeon).", "r²SCAN relaxation, 127 runs (168 atoms): 137 to 1,746 s each on 16 vCPUs (AMD EPYC, Intel Xeon).", "HSE06 single point, 4 runs (168 atoms): 495 to 1,125 s each on 16 vCPUs (AMD EPYC, Intel Xeon).", "r²SCAN relaxation (168 atoms): 643 s on 16 vCPUs (AMD EPYC)."]}